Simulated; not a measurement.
{"molecule": "H3PO3", "what": "How phosphonic acid ionises, takes up an electron and breaks into ions, in the gas", "formula": "H3O3P", "smiles": "O[PH](O)=O", "about": "Each species is calculated as one molecule in vacuum, in its lowest form found. Molecules are chosen to fill series, and some have never been made.", "series": ["The ions of the phosphonic acids RPO(OH)2, in the gas", "Ions by the loss of H from the phosphonic acids RPO(OH)2, in the gas", "Ions by the loss of OH from the phosphonic acids RPO(OH)2, in the gas"], "method": {"program": "PySCF 2.15.1, with density fitting. Our own code converges most of its orbitals, by direct minimisation, moves the atoms, and does some of its sums in a faster order.", "structures": "Relaxed in ωB97X-D3(BJ) and def2-TZVP (def2-SVP on C and H past 12 atoms), with core potentials beyond Kr, and with diffuse s and p functions for an anion. Differences of its forces gave the harmonic vibrations. Hirshfeld's charges and spins rest on spherical, spin-restricted Hartree–Fock atoms in their ground configurations, with fractional fillings.", "search": "A neutral's shapes, conformers and spins were searched with the learned potential OrbMol-v2, and then with DFT. Each ion was relaxed in its likely spins, first in def2-SVP, from the neutral's structure, from forms that the potential proposed and, with up to 8 atoms, from stretched and bent ones. It's the lowest form that any start reached, even if its bonds changed. Other isomers weren't searched for, and may lie lower.", "energies": "Differences of single points on those structures, with all electrons and scalar relativity (X2C), in x2c-TZVPPall with diffuse s, p and d functions (on H, x2c-TZVPall with a diffuse s). Each electronic state is the lowest found in ωB97X-D3(BJ), and the other methods start from it. Open shells are unrestricted, and so is a singlet where that was found to lower it. The main method is ωB97M-V, whose VV10 term is added after convergence, and B2GP-PLYP is a double hybrid. Each species has the spin that is lowest in ωB97M-V, unless all three other functionals put another lower. PBE0, and r²SCAN more so, tend to spread a hole or an extra electron too widely, which makes such ions too stable. An anion counts only if it holds its electron, in ωB97M-V and at its own structure, since the energy of one that doesn't depends on the basis.", "CCSD(T)": "On BHandHLYP's determinant of the same state, in x2c-QZVPPall with diffuse s to f functions (on H, x2c-TZVPPall with diffuse s and p). The empty orbitals are cut to the natural ones with fillings over about 10⁻⁴, and MP2 adds the rest. The valence is correlated, with the outer core of groups 1 to 12 and the filled d shell of groups 13 and 14. It isn't extrapolated to a complete basis.", "shared_terms": "Every method's value includes the same spin–orbit shift, from two-component X2C with Boettger's screening, in a split-valence basis, with 30% exact and 70% non-collinear Slater exchange, whose spin part is scaled where a transition metal's spin would otherwise change. In tests that scaling itself lowered a state by up to 0.14 eV (2% of an ionisation energy), and which states had it isn't recorded. The shift can also miss much of a degenerate level's lowering, which matters most in small radicals of heavy metals. Adiabatic values and thresholds are for 0 K, with the same unscaled zero-point energies. Vertical ones have none. An affinity is positive where the anion lies below the neutral.", "neutrals_whose_search_was_refined_in_PBE0-D3(BJ)_in_dft": ["OH"]}, "checks_against_measurements": ["On 58 measured vertical ionisation energies of main-group molecules (all closed-shell, and mostly halides, hydrides and organics), ωB97M-V is off by a mean of 0.14 eV (1.3%), which passes the limit of 3% that was set beforehand, as do its trends. Its mean signed error is -0.7%, and its largest is 0.64 eV. Its differences between related molecules are 8% off, and 123 of the 123 that are clearly not zero have the right sign. The other methods' mean errors are PBE0-D3(BJ) 2.6% on 58, r²SCAN-D4 3.9% on 58, B2GP-PLYP-D3(BJ) 1.5% on 58, CCSD(T) 0.8% on 57.", "On 34 measured adiabatic ionisation energies of main-group molecules (mostly small hydrides, halides and alkyls, and none of Ga, In, Sn or Zn), ωB97M-V is off by a mean of 0.16 eV (1.6%), which passes the limit of 3% that was set beforehand, as do its trends. It had no case like this one, so this counts as unchecked.", "On 16 measured thresholds of dissociative ionisation (of halomethanes, three hydrides and three carbonyls), ωB97M-V is off by a mean of 0.25 eV (2.1%), which passes the limit of 3% that was set beforehand, as do its trends. It had no case like this one, so this counts as unchecked.", "Vertical affinities and the other thresholds have no check of their own."], "check_of_the_search": "120 of these molecules, of up to 25 atoms, were drawn at random and calculated again from other starts, with twice the search. Of 63 main-group ones, 59 kept their ionisation energies and adiabatic affinity within 0.05 eV (about 0.5% of an ionisation energy), and in 1 a value changed by over 0.2 eV or only one search found the ion. Of 57 with a transition metal, 54 kept their ionisation energies and adiabatic affinity within 0.05 eV (about 0.5% of an ionisation energy), and in none a value changed by over 0.2 eV or only one search found the ion.", "check_in_a_second_code": "Psi4 1.11 repeated ωB97M-V's single points for 56 small molecules drawn at random, from its own first guess and with no search for the electronic state. Of 99 adiabatic ionisation energies and affinities, 88 agree within 0.02 eV (about 0.2% of an ionisation energy, or 1% of an affinity), and 9 differ by over 0.1 eV. In 8 of those Psi4's total energies are the higher, as they would be if it stopped in a higher state. The median difference is 0.3 meV. ", "ionisation": {"vertical_ionisation_energy": {"eV": {"ωB97M-V": 11.48, "PBE0-D3(BJ)": 11.33, "r²SCAN-D4": 11.18, "B2GP-PLYP-D3(BJ)": 11.6, "CCSD(T)": 11.64}, "agreement": "They agree on its sign, and span 0.46 eV (4% of ωB97M-V's).", "of_which_eV": {"spin–orbit": 0.0}}, "adiabatic_ionisation_energy": {"eV": {"ωB97M-V": 10.62, "PBE0-D3(BJ)": 10.51, "r²SCAN-D4": 10.46, "B2GP-PLYP-D3(BJ)": 10.69, "CCSD(T)": 10.76}, "agreement": "They agree on its sign, and span 0.30 eV (3% of ωB97M-V's).", "of_which_eV": {"zero-point": -0.03, "spin–orbit": 0.0}}, "the_ion's_relaxation_from_the_neutral's_structure_in_ωB97M-V_eV": -0.83, "the_orbital_that_is_emptied_in_ωB97M-V": {"percent_on": {"O 2p": 92}, "rms_radius_Å": 1.3, "without_that_electron_it_is_a": "doublet"}}, "attachment": {"notes": ["At the neutral's structure, H3PO3⁻ isn't bound in these calculations, so no vertical affinity is given.", "The lowest form found of H3PO3⁻ doesn't hold its electron in ωB97M-V."]}, "breaking": {"a_threshold_is": "The least energy that an electron has to bring, for two parts at rest in their lowest forms. An ion can appear later than that, since no barrier or rate of breaking is calculated, and attachment happens only at the molecule's resonances, which aren't calculated either. A negative threshold means that the step gives out energy. To break a bond into neutrals or an ion pair, an electron usually has to excite the molecule first, which can take several eV more than the energy given. Only the breaks that are listed were calculated, and another, such as one within a ligand or the loss of H2 or HX, may need less.", "breaks": [{"parts": [{"species": "HOPHO2", "spins": {"HOPHO2": "doublet", "HOPHO2⁺": "singlet", "HOPHO2⁻": "singlet"}, "in_ωB97M-V_eV": {"adiabatic ionisation energy, to HOPHO2⁺ (rearranged)": 7.04, "adiabatic electron affinity": 4.23}, "notes": ["HOPHO2⁺ has 1 stretched or broken P–H bond (2.17 Å) and 1 new O–H contact at a bonding distance (0.98 Å).", "In the search's def2-SVP, the lowest form with the neutral's bonds is a singlet 3.7 eV higher, which may not be a minimum."]}, {"species": "H", "name": "hydrogen atom", "spins": {"H": "doublet", "H⁺": "singlet", "H⁻": "singlet"}, "in_ωB97M-V_eV": {"adiabatic ionisation energy": 13.45, "adiabatic electron affinity": 0.76}}], "thresholds": [{"bond dissociation energy at 0 K": "H3PO3 → HOPHO2 + H", "eV": {"ωB97M-V": 4.9, "PBE0-D3(BJ)": 4.65, "r²SCAN-D4": 4.47, "B2GP-PLYP-D3(BJ)": 4.84, "CCSD(T)": 4.96}, "agreement": "They agree on its sign, and span 0.49 eV (10% of ωB97M-V's).", "of_which_eV": {"zero-point": -0.35, "spin–orbit": 0.0}}, {"dissociative ionisation": "e⁻ + H3PO3 → HOPHO2⁺ (rearranged) + H + 2 e⁻", "eV": {"ωB97M-V": 11.94, "PBE0-D3(BJ)": 11.92, "r²SCAN-D4": 11.87, "B2GP-PLYP-D3(BJ)": 11.92, "CCSD(T)": 12.03}, "agreement": "They agree on its sign, and span 0.16 eV (1% of ωB97M-V's).", "of_which_eV": {"zero-point": -0.25, "spin–orbit": 0.0}, "dissociation_energy_of_H3PO3⁺_into_these_in_ωB97M-V_eV": 1.32}, {"dissociative ionisation": "e⁻ + H3PO3 → HOPHO2 + H⁺ + 2 e⁻", "eV": {"ωB97M-V": 18.36, "PBE0-D3(BJ)": 18.28, "r²SCAN-D4": 18.08, "B2GP-PLYP-D3(BJ)": 18.42, "CCSD(T)": 18.56}, "agreement": "They agree on its sign, and span 0.48 eV (3% of ωB97M-V's).", "of_which_eV": {"zero-point": -0.35, "spin–orbit": 0.0}, "dissociation_energy_of_H3PO3⁺_into_these_in_ωB97M-V_eV": 7.74}, {"dissociative attachment": "e⁻ + H3PO3 → HOPHO2⁻ + H", "eV": {"ωB97M-V": 0.67, "PBE0-D3(BJ)": 0.66, "r²SCAN-D4": 0.62, "B2GP-PLYP-D3(BJ)": 0.6, "CCSD(T)": 0.63}, "agreement": "They agree on its sign, and span 0.07 eV (10% of ωB97M-V's).", "of_which_eV": {"zero-point": -0.31, "spin–orbit": 0.0}}, {"dissociative attachment": "e⁻ + H3PO3 → HOPHO2 + H⁻", "eV": {"ωB97M-V": 4.14, "PBE0-D3(BJ)": 4.06, "r²SCAN-D4": 3.8, "B2GP-PLYP-D3(BJ)": 4.33, "CCSD(T)": 4.24}, "agreement": "They agree on its sign, and span 0.53 eV (13% of ωB97M-V's).", "of_which_eV": {"zero-point": -0.35, "spin–orbit": 0.0}}, {"ion pair": "e⁻ + H3PO3 → HOPHO2⁺ (rearranged) + H⁻ + e⁻", "eV": {"ωB97M-V": 11.18, "PBE0-D3(BJ)": 11.34, "r²SCAN-D4": 11.2, "B2GP-PLYP-D3(BJ)": 11.41, "CCSD(T)": 11.31}, "agreement": "They agree on its sign, and span 0.23 eV (2% of ωB97M-V's).", "of_which_eV": {"zero-point": -0.25, "spin–orbit": 0.0}}]}, {"parts": [{"species": "HOPHO", "spins": {"HOPHO": "doublet", "HOPHO⁺": "singlet", "HOPHO⁻": "singlet"}, "in_ωB97M-V_eV": {"adiabatic ionisation energy": 8.22, "adiabatic electron affinity": 1.96}}, {"species": "OH", "name": "hydroxyl radical", "spins": {"OH": "doublet", "OH⁺": "triplet", "OH⁻": "singlet"}, "in_ωB97M-V_eV": {"adiabatic ionisation energy": 12.98, "adiabatic electron affinity": 1.7}}], "thresholds": [{"bond dissociation energy at 0 K": "H3PO3 → HOPHO + OH", "eV": {"ωB97M-V": 5.06, "PBE0-D3(BJ)": 4.88, "r²SCAN-D4": 4.81, "B2GP-PLYP-D3(BJ)": 5.0, "CCSD(T)": 5.11}, "agreement": "They agree on its sign, and span 0.30 eV (6% of ωB97M-V's).", "of_which_eV": {"zero-point": -0.24, "spin–orbit": 0.0}}, {"dissociative ionisation": "e⁻ + H3PO3 → HOPHO⁺ + OH + 2 e⁻", "eV": {"ωB97M-V": 13.28, "PBE0-D3(BJ)": 13.27, "r²SCAN-D4": 13.21, "B2GP-PLYP-D3(BJ)": 13.24, "CCSD(T)": 13.34}, "agreement": "They agree on its sign, and span 0.13 eV (1% of ωB97M-V's).", "of_which_eV": {"zero-point": -0.2, "spin–orbit": 0.0}, "dissociation_energy_of_H3PO3⁺_into_these_in_ωB97M-V_eV": 2.66}, {"dissociative ionisation": "e⁻ + H3PO3 → HOPHO + OH⁺ + 2 e⁻", "eV": {"ωB97M-V": 18.04, "PBE0-D3(BJ)": 17.84, "r²SCAN-D4": 17.81, "B2GP-PLYP-D3(BJ)": 17.93, "CCSD(T)": 18.04}, "agreement": "They agree on its sign, and span 0.23 eV (1% of ωB97M-V's).", "of_which_eV": {"zero-point": -0.28, "spin–orbit": 0.0}, "dissociation_energy_of_H3PO3⁺_into_these_in_ωB97M-V_eV": 7.42}, {"dissociative attachment": "e⁻ + H3PO3 → HOPHO⁻ + OH", "eV": {"ωB97M-V": 3.11, "PBE0-D3(BJ)": 3.12, "r²SCAN-D4": 3.12, "B2GP-PLYP-D3(BJ)": 3.17, "CCSD(T)": 3.18}, "agreement": "They agree on its sign, and span 0.07 eV (2% of ωB97M-V's).", "of_which_eV": {"zero-point": -0.27, "spin–orbit": 0.0}}, {"dissociative attachment": "e⁻ + H3PO3 → HOPHO + OH⁻", "eV": {"ωB97M-V": 3.36, "PBE0-D3(BJ)": 3.3, "r²SCAN-D4": 3.2, "B2GP-PLYP-D3(BJ)": 3.26, "CCSD(T)": 3.33}, "agreement": "They agree on its sign, and span 0.16 eV (5% of ωB97M-V's).", "of_which_eV": {"zero-point": -0.23, "spin–orbit": 0.0}}, {"ion pair": "e⁻ + H3PO3 → HOPHO⁺ + OH⁻ + e⁻", "eV": {"ωB97M-V": 11.57, "PBE0-D3(BJ)": 11.69, "r²SCAN-D4": 11.6, "B2GP-PLYP-D3(BJ)": 11.5, "CCSD(T)": 11.56}, "agreement": "They agree on its sign, and span 0.19 eV (2% of ωB97M-V's).", "of_which_eV": {"zero-point": -0.2, "spin–orbit": 0.0}}]}, {"parts": [{"species": "PO(OH)2", "name": "dihydroxooxophosphorus", "spins": {"PO(OH)2": "doublet", "PO(OH)2⁺": "singlet", "PO(OH)2⁻": "singlet"}, "in_ωB97M-V_eV": {"adiabatic ionisation energy": 8.01, "adiabatic electron affinity": 2.46}}, {"species": "H", "name": "hydrogen atom", "spins": {"H": "doublet", "H⁺": "singlet", "H⁻": "singlet"}, "in_ωB97M-V_eV": {"adiabatic ionisation energy": 13.45, "adiabatic electron affinity": 0.76}}], "thresholds": [{"bond dissociation energy at 0 K": "H3PO3 → PO(OH)2 + H", "eV": {"ωB97M-V": 3.93, "PBE0-D3(BJ)": 3.76, "r²SCAN-D4": 3.7, "B2GP-PLYP-D3(BJ)": 3.86, "CCSD(T)": 3.98}, "agreement": "They agree on its sign, and span 0.28 eV (7% of ωB97M-V's).", "of_which_eV": {"zero-point": -0.3, "spin–orbit": 0.0}}, {"dissociative ionisation": "e⁻ + H3PO3 → PO(OH)2⁺ + H + 2 e⁻", "eV": {"ωB97M-V": 11.94, "PBE0-D3(BJ)": 11.92, "r²SCAN-D4": 11.87, "B2GP-PLYP-D3(BJ)": 11.92, "CCSD(T)": 12.03}, "agreement": "They agree on its sign, and span 0.16 eV (1% of ωB97M-V's).", "of_which_eV": {"zero-point": -0.25, "spin–orbit": 0.0}, "dissociation_energy_of_H3PO3⁺_into_these_in_ωB97M-V_eV": 1.32}, {"dissociative ionisation": "e⁻ + H3PO3 → PO(OH)2 + H⁺ + 2 e⁻", "eV": {"ωB97M-V": 17.38, "PBE0-D3(BJ)": 17.4, "r²SCAN-D4": 17.3, "B2GP-PLYP-D3(BJ)": 17.44, "CCSD(T)": 17.58}, "agreement": "They agree on its sign, and span 0.28 eV (2% of ωB97M-V's).", "of_which_eV": {"zero-point": -0.3, "spin–orbit": 0.0}, "dissociation_energy_of_H3PO3⁺_into_these_in_ωB97M-V_eV": 6.76}, {"dissociative attachment": "e⁻ + H3PO3 → PO(OH)2⁻ + H", "eV": {"ωB97M-V": 1.47, "PBE0-D3(BJ)": 1.54, "r²SCAN-D4": 1.58, "B2GP-PLYP-D3(BJ)": 1.54, "CCSD(T)": 1.56}, "agreement": "They agree on its sign, and span 0.11 eV (7% of ωB97M-V's).", "of_which_eV": {"zero-point": -0.33, "spin–orbit": 0.0}}, {"dissociative attachment": "e⁻ + H3PO3 → PO(OH)2 + H⁻", "eV": {"ωB97M-V": 3.17, "PBE0-D3(BJ)": 3.18, "r²SCAN-D4": 3.02, "B2GP-PLYP-D3(BJ)": 3.35, "CCSD(T)": 3.26}, "agreement": "They agree on its sign, and span 0.33 eV (10% of ωB97M-V's).", "of_which_eV": {"zero-point": -0.3, "spin–orbit": 0.0}}, {"ion pair": "e⁻ + H3PO3 → PO(OH)2⁺ + H⁻ + e⁻", "eV": {"ωB97M-V": 11.18, "PBE0-D3(BJ)": 11.34, "r²SCAN-D4": 11.2, "B2GP-PLYP-D3(BJ)": 11.41, "CCSD(T)": 11.31}, "agreement": "They agree on its sign, and span 0.23 eV (2% of ωB97M-V's).", "of_which_eV": {"zero-point": -0.25, "spin–orbit": 0.0}}]}], "notes": ["In ωB97M-V the lowest dissociative ionisation here is e⁻ + H3PO3 → PO(OH)2⁺ + H + 2 e⁻, at 11.94 eV. It's the lowest in the other methods too.", "In ωB97M-V the lowest dissociative attachment here is e⁻ + H3PO3 → HOPHO2⁻ + H, at 0.67 eV. It's the lowest in the other methods too."]}, "structures": [{"species": "H3PO3", "spin": "singlet", "starts_relaxed": {"by the learned potential": 32, "by DFT": 3}, "in_ωB97X-D3(BJ)": {"parts": [{"part": "OH", "count": 2, "distances_Å": {"P–O": 1.59, "O–H": 0.965}, "Hirshfeld_charge_e": -0.03}, {"part": "PH", "count": 1, "distances_Å": {"P–H": 1.395}, "Hirshfeld_charge_e": 0.51}, {"part": "O", "count": 1, "distances_Å": {"P–O": 1.464}, "Hirshfeld_charge_e": -0.43}], "zero_point_energy_eV": 1.192, "harmonic_wavenumbers_cm⁻¹": "126 259 382 419 484 890 930 956 1011 1058 1090 1337 2566 3855 3862", "atoms_Å": "O 0.000 0.000 0.000; P -0.652 0.937 -1.107; O -2.077 0.276 -1.401; O 0.143 1.187 -2.311; H 0.586 -0.668 -0.376; H -0.972 2.034 -0.308; H -2.252 0.249 -2.349"}}, {"species": "H3PO3⁺", "spin": "doublet", "⟨S²⟩_in_ωB97M-V": 0.75, "starts_relaxed": {"by the learned potential": 38, "by DFT": 10}, "in_ωB97X-D3(BJ)": {"parts": [{"part": "OH", "count": 2, "distances_Å": {"P–O": 1.539, "O–H": 0.971}, "Hirshfeld_charge_e": 0.12, "Hirshfeld_spin": 0.05}, {"part": "PH", "count": 1, "distances_Å": {"P–H": 1.385}, "Hirshfeld_charge_e": 0.78, "Hirshfeld_spin": 0.04}, {"part": "O", "count": 1, "distances_Å": {"P–O": 1.585}, "Hirshfeld_charge_e": -0.02, "Hirshfeld_spin": 0.86}], "zero_point_energy_eV": 1.16, "harmonic_wavenumbers_cm⁻¹": "216 320 322 427 444 813 832 932 988 1043 1044 1139 2652 3764 3776", "atoms_Å": "O 0.000 0.000 0.000; P -0.855 0.924 -0.884; O -2.233 0.439 -1.368; O -0.001 1.225 -2.186; H 0.458 -0.789 -0.333; H -1.128 2.022 -0.085; H -2.354 -0.234 -2.058"}}], "run_times": ["search over shapes, conformers and spins, with the learned potential OrbMol-v2, 4 runs (5 to 7 atoms): 20 to 32 s each on 4 vCPUs (AMD EPYC).", "ωB97X-D3(BJ) relaxations of a neutral species, with its vibrations, and its single points in four functionals and with spin–orbit coupling, and its ions at that structure, its Hartree–Fock orbitals and its dipole in small fields, in PySCF, 6 runs (1 to 7 atoms): 6 to 431 s each on 4 vCPUs (AMD EPYC).", "CCSD(T) in a quadruple-zeta basis, in PySCF, 8 runs (6 to 7 atoms): 31 to 333 s each on 8 vCPUs (AMD EPYC, Intel Xeon).", "search over the ions' shapes, conformers and spins, with the learned potential OrbMol-v2, 4 runs (5 to 7 atoms): 26 to 49 s each on 4 vCPUs (AMD EPYC).", "ωB97X-D3(BJ) relaxations of a cation, with its vibrations, and its single points in four functionals and with spin–orbit coupling, in PySCF, 6 runs (1 to 7 atoms): 4 to 398 s each on 4 vCPUs (AMD EPYC).", "ωB97X-D3(BJ) relaxations of an anion, in PySCF (7 atoms): 600 s on 4 vCPUs (AMD EPYC).", "ωB97X-D3(BJ) relaxations of an anion, with its vibrations, and its single points in four functionals and with spin–orbit coupling, in PySCF, 5 runs (1 to 6 atoms): 4 to 318 s each on 4 vCPUs (AMD EPYC).", "CCSD(T) in a quadruple-zeta basis, in PySCF, 9 runs (1 to 5 atoms): 4 to 101 s each on 4 vCPUs (AMD EPYC)."]}